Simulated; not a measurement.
{"formula": "BaNd2ZnS5", "space_group": "I4/mcm", "property": "electric field gradients and quadrupole couplings", "method": {"name": "r²SCAN", "program": "our DFT code", "known_error": "In our tests on 74 crystals, 83 quadrupole couplings of various elements lay typically 10% from the measured ones, and within 25% four times in five, though small ones can be far off."}, "notes": ["The gradients are for atoms at rest. Vzz is the tensor's principal value of largest size. A coupling is the size of eQVzz/h, for the isotope's tabulated quadrupole moment Q (Stone, IAEA, INDC(NDS)-0833, 2021). A site's number counts its element's sites in the structure's order.", "Any hyperfine field from the 4f moments of Nd is left out.", "The remaining notes are on the crystal's structure and ground state.", "Nd is calculated as trivalent, with its 4f electrons held in the core, so their moment and levels are left out. Its PAW file is pslibrary's, regenerated with an added f projector that was set by agreement with VASP.", "The gap in r²SCAN is typically 20 to 30% too narrow, by our tests."], "structure": {"cell": {"a": 7.895, "c": 13.629}, "sites": [["Ba", "4a", 0, 0, 0.25], ["Nd", "8h", 0.1621, 0.6621, 0], ["Zn", "4b", 0, 0.5, 0.25], ["S", "4c", 0, 0, 0], ["S", "16l", 0.1488, 0.6488, 0.3655]], "relaxed_in": "r²SCAN", "starting_structure": "a measured one from the Crystallography Open Database"}, "values": {"sites": {"Ba": {"Vzz_1e21_V_per_m2": -4.27, "asymmetry": 0.0, "isotope": "137Ba", "quadrupole_coupling_size_MHz": 24.4, "highest_NQR_line_MHz": 12.2}, "Nd": {"Vzz_1e21_V_per_m2": null}, "Zn": {"Vzz_1e21_V_per_m2": -2.98, "asymmetry": 0.0, "Vzz_axis": "along c", "isotope": "67Zn", "quadrupole_coupling_size_MHz": 8.78, "highest_NQR_line_MHz": 2.63}, "S1": {"Vzz_1e21_V_per_m2": -3.52, "asymmetry": 0.0, "isotope": "33S", "quadrupole_coupling_size_MHz": 5.91, "highest_NQR_line_MHz": 2.95}, "S2": {"Vzz_1e21_V_per_m2": 3.54, "asymmetry": 0.52, "isotope": "33S", "quadrupole_coupling_size_MHz": 5.95, "highest_NQR_line_MHz": 3.1}}}, "ground_state": {"method": "r²SCAN", "program": "our DFT code", "energy_above_hull_meV_per_atom": 14, "magnetic_order_without_4f_moments": "none"}, "notes_on_the_results": {"notes": ["In 10²¹ V/m², Vzz comes out as −3.51 (asymmetry 0.61) at Nd. That isn't given as a value, since the 4f electrons are frozen as a round shell, which leaves out their own gradient."]}, "run_times": {"this_property": ["Our DFT code, r²SCAN single point with electric field gradients (18 atoms, 5×5×5 k-mesh): 19 s on 4 vCPUs (AMD EPYC)."]}}